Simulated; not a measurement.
{"title": "an adsorbed Al atom taking Cl from the terrace, and leaving as AlCl, on Al(111) with 1 Cl on the cell's terrace", "sort": "a metal adatom's uptake of a ligand, and its desorption", "process": "chemical etching, by neutral molecules or atoms in a vacuum, with no ions, light or solvent", "equation": "*Al + *Cl → AlCl(g)", "notation": "A star marks an atom or group that is bound to the metal, and (g) one molecule in the gas. The adatom is written with every ligand that touches it, whether or not that also touches the terrace.", "surface": "Al(111), with one Al adatom as *Al, and 1 further Cl on the terrace in each cell (0.9 per nm²). A learned potential relaxed 240 arrangements, and DFT 3 of the lowest that have just those ligands on the adatom, a further Cl near it and a whole terrace. The lowest that kept those ligands and the terrace in DFT is used, and another form may be lower.", "series": [{"series": "A metal's adatom takes a ligand from the terrace and desorbs (the element that it takes: Cl; the atoms of that element that it already has: 0; its other ligands, which are O atoms: 0; the atoms of that element on the cell's terrace: 1)", "what_changes": "the metal and its face", "here": "Al on Al(111)"}, {"series": "A metal's adatom takes a ligand from the terrace and desorbs (the metal and its face: Al on Al(111); the atoms of that element that it already has: 0; its other ligands, which are O atoms: 0; the atoms of that element on the cell's terrace: 1)", "what_changes": "the element that it takes", "here": "Cl"}, {"series": "A metal's adatom takes a ligand from the terrace and desorbs (the metal and its face: Al on Al(111); the element that it takes: Cl; its other ligands, which are O atoms: 0; the atoms of that element on the cell's terrace: 1)", "what_changes": "the atoms of that element that it already has", "here": 0}], "method": {"slab": "The slab was cut from the bulk crystal, with 4 atomic layers. The lowest 2 are held at the bulk's places. For this record DFT relaxed all but the 32 held atoms of the slab's 66 (Al₆₅Cl), in a periodic cell of 11.28 by 11.28 Å at 120° (1.10 nm²) that is 22.5 Å high.", "dft": "Plane-wave PAW DFT, with a cutoff of 510 eV (around which the plane waves fade out), a 3×3 mesh of k-points centred on Γ, Gaussian smearing of 0.2 eV and a dipole correction. Each gas is one molecule in a box, at the same cutoff. Structures were converged on r²SCAN+rVV10's own forces, to 0.03 eV/Å unless a doubt says otherwise, by our optimiser, in which a learned potential only chooses the next point. Each energy is then a single point with a search for lower electronic states, magnetic ones included. The values in rev-vdW-DF2 and RPBE are such single points on r²SCAN+rVV10's structures, and not those methods' own minima or saddles. RPBE has no dispersion term, so can put a state that dispersion binds, as it does a large adsorbed molecule, far too high.", "search": "Paths were searched with the potential PET-MAD (PET-MAD-S 1.6, learned from r²SCAN without spin), with D3(BJ) added. From 2 choices of reacting atoms it relaxed 95 poses with the bonds half made, tried to climb from 1 of them to saddles, and drove the bonds from 10 other starts, and found 11 paths, repeats included. The choices were of these sorts: with Cl pulled along the terrace; with Cl pulled off the terrace. 3 of the lowest paths were then tried in DFT. The record gives the lowest, preferring those without side reactions. Each saddle has a negative curvature in DFT, and was followed down on both sides. A lower path, or another reaction altogether, may exist. Beside those counts, a second search from 21 new starts, with another learned potential, offered DFT one further path.", "zero_point_terms": "They are harmonic, from the vibrations of 6 atoms at and around the reacting bonds, with all the others held."}, "known_errors": ["This sort of step hasn't been checked against measurements. In a related check of 14 measured bonds of H, O, Cl and I atoms to metals, r²SCAN+rVV10 overbound by a mean 12% (28% in the four with a halogen), where RPBE erred by 5%.", "In 25 such steps whose site and path were searched again, from other seeds and harder, the barrier moved by a mean 0.09 eV (16%). It fell by 0.1 to 0.2 eV in four, and rose by 0.1 to 0.5 eV in six. ", "Energies are electronic ones, extrapolated to no smearing, with no zero-point, thermal or entropy terms and no spin–orbit coupling. They hold for this slab and coverage, and the slab's size wasn't varied for this case.", "The adatom stands for one that a step edge, an ion or earlier etching has supplied, and the cost of making it isn't included. Real metals often etch through a thicker reacted layer, or as dimers and trimers, which weren't calculated."], "doubts": ["Some of these results are doubtful; see the notes after them."], "reacting_bonds": {"mechanism_searched": "The adatom binds one more Cl, which may also stay bound to the terrace. The path ends at the adsorbed AlCl, if that has a minimum, and the desorption is then given only as an energy.", "bonds_to_form": ["Al65–Cl66"]}, "outcome": "One saddle was found on the path. The step's largest rise is from the path's end to the products apart. The barrier's saddle is that of the approach across the terrace, with the new bond's atoms still 3.7 Å apart. At the path's end the new ligand is on 1 terrace atom.", "values": [{"quantity": "barrier", "definition": "The energy of the saddle less that of the surface before the step.", "eV": {"r²SCAN+rVV10": 0.06, "rev-vdW-DF2": 0.03, "RPBE": 0.04}, "agreement": "The slab's 2 methods with dispersion span 0.03 eV.", "zero_point_term_to_add_eV": {"r²SCAN+rVV10": -0.01}}, {"quantity": "reverse barrier", "definition": "The energy of the saddle less that of the path's end.", "eV": {"r²SCAN+rVV10": 0.12, "rev-vdW-DF2": 0.06, "RPBE": 0.09}, "agreement": "The slab's 2 methods with dispersion span 0.06 eV, or 50% of r²SCAN+rVV10's value.", "zero_point_term_to_add_eV": {"r²SCAN+rVV10": 0.0}}, {"quantity": "largest rise", "definition": "Each method's own largest rise from one state to a later one, between the reactants and the products, among the states that it calculated. In r²SCAN+rVV10 it's from the path's end to the products apart.", "eV": {"r²SCAN+rVV10": 1.28, "rev-vdW-DF2": 1.07, "RPBE": 0.62}, "agreement": "The slab's 2 methods with dispersion span 0.21 eV, or 16% of r²SCAN+rVV10's value.", "zero_point_term_to_add_eV": {"r²SCAN+rVV10": -0.02}}, {"quantity": "reaction energy", "definition": "The energy of the products apart less that of the surface before the step. It's negative where the step releases energy. The surface after was relaxed from this path's end, and may not be in its lowest form.", "eV": {"r²SCAN+rVV10": 1.21, "rev-vdW-DF2": 1.04, "RPBE": 0.56}, "agreement": "The slab's 2 methods with dispersion agree on the sign, and span 0.17 eV, or 14% of r²SCAN+rVV10's value. RPBE, without dispersion, has the same sign as r²SCAN+rVV10.", "zero_point_term_to_add_eV": {"r²SCAN+rVV10": -0.03}}, {"quantity": "reaction energy before anything leaves", "definition": "The energy of the path's end less that of the surface before the step. The path's end may not be the adsorbed product's lowest form.", "eV": {"r²SCAN+rVV10": -0.06, "rev-vdW-DF2": -0.04, "RPBE": -0.06}, "agreement": "The slab's 2 methods with dispersion agree on the sign, and span 0.02 eV. RPBE, without dispersion, has the same sign as r²SCAN+rVV10.", "zero_point_term_to_add_eV": {"r²SCAN+rVV10": -0.01}}, {"quantity": "desorption energy of what leaves", "definition": "The energy of the products apart less that of the path's end. It includes the surface's relaxation afterwards, and no barrier to it was searched for. The path's end may not be the adsorbed product's lowest form.", "eV": {"r²SCAN+rVV10": 1.28, "rev-vdW-DF2": 1.07, "RPBE": 0.62}, "agreement": "The slab's 2 methods with dispersion agree on the sign, and span 0.21 eV, or 16% of r²SCAN+rVV10's value. RPBE, without dispersion, has the same sign as r²SCAN+rVV10.", "zero_point_term_to_add_eV": {"r²SCAN+rVV10": -0.02}}, {"quantity": "reaction energy to the lowest adsorbed product found", "definition": "The energy of the lowest adsorbed product of a separate search, to which no path was calculated, less that of the surface before the step. In it the adatom is on 3 terrace atoms, and has Cl at 2.10 Å (clear of the terrace).", "eV": {"r²SCAN+rVV10": -0.53, "rev-vdW-DF2": -0.34, "RPBE": -0.58}, "agreement": "The slab's 2 methods with dispersion agree on the sign, and span 0.19 eV, or 36% of r²SCAN+rVV10's value. RPBE, without dispersion, has the same sign as r²SCAN+rVV10."}, {"quantity": "desorption energy from the lowest adsorbed product found", "definition": "The energy of the products apart less that of this adsorbed product. No barrier to it was searched for.", "eV": {"r²SCAN+rVV10": 1.74, "rev-vdW-DF2": 1.38, "RPBE": 1.14}, "agreement": "The slab's 2 methods with dispersion agree on the sign, and span 0.36 eV, or 21% of r²SCAN+rVV10's value. RPBE, without dispersion, has the same sign as r²SCAN+rVV10."}], "rate_constants": {"about": "log₁₀ of rates in s⁻¹ over one saddle at one site, by harmonic transition-state theory. Each takes its method's energies, and r²SCAN+rVV10's quantum vibrations of the atoms that the zero-point terms cover, with those under 50 cm⁻¹ raised to that. The spread is that of the methods with dispersion. It isn't the whole error, since tunnelling, other paths, anharmonic motion and the other atoms' entropy are left out. None is given where a barrier is too low for the theory, or from a molecule that the method binds by under 3kT. They haven't been checked against measurements, and aren't rates of growth or etching.", "tables": [{"of": "From the surface before the step over the saddle. The products lie above this saddle, so the whole step can be far slower.", "rates": [{"celsius": 25, "log10_per_second": {"r²SCAN+rVV10": 11.5, "rev-vdW-DF2": null, "RPBE": null}}, {"celsius": 250, "log10_per_second": {"r²SCAN+rVV10": 11.9, "rev-vdW-DF2": null, "RPBE": null}}, {"celsius": 600, "log10_per_second": {"r²SCAN+rVV10": 12.1, "rev-vdW-DF2": null, "RPBE": null}}]}, {"of": "Backwards from the path's end over the saddle.", "rates": [{"celsius": 25, "log10_per_second": {"r²SCAN+rVV10": 10.4, "rev-vdW-DF2": 11.3, "RPBE": 10.8}, "spread_in_decades": 0.9}, {"celsius": 250, "log10_per_second": {"r²SCAN+rVV10": 11.3, "rev-vdW-DF2": 11.8, "RPBE": 11.5}, "spread_in_decades": 0.5}, {"celsius": 600, "log10_per_second": {"r²SCAN+rVV10": 11.7, "rev-vdW-DF2": 12.0, "RPBE": 11.9}, "spread_in_decades": 0.3}]}]}, "notes": ["Where two minima follow each other on the path, the saddle between them wasn't located. They can differ in conformation or in bonding."], "states": {"about": "All of these are r²SCAN+rVV10's, unless a key names another method. An atom's number is its place in the cell, and a bonded neighbour is any atom within about 1.3 times the sum of the covalent radii, which at a saddle can be a mere contact. Energies count from the surface before the step, with any arriving gas far away. An imaginary wavenumber is from DFT's curvature along a direction that the optimiser's model gave, so its size is a lower limit. Bader's charges are left out where their basins were doubtful, and on a slab with covalent bonds between like atoms, where their signs can mislead. Löwdin's are on another scale, and are too positive by the electrons that their orbitals miss, as their mean shows. Where a molecule has no bound empty level, its LUMO is a state of its box. The dipole is the whole cell's, and is positive where its positive end is on top.", "in_order": [{"state": "the surface before the step", "is": "a minimum", "energy_eV": 0.0, "lengths_Å": {"Al65–Cl66": 4.37}, "bonded_neighbours_Å": {"Al65": "Al49 2.65, Al64 2.65, Al52 2.65", "Cl66": "Al59 2.19"}, "loewdin_charges_e": {"Al65": 0.15, "Cl66": -0.32, "mean of all atoms": 0.05}, "work_function_eV": 4.59, "dipole_e_Å": -0.3}, {"state": "the path's start", "is": "a minimum", "energy_eV": 0.0, "lengths_Å": {"Al65–Cl66": 4.41}}, {"state": "the saddle", "is": "a saddle", "energy_eV": 0.06, "lengths_Å": {"Al65–Cl66": 3.65}, "imaginary_wavenumber_per_cm": 43, "bonded_neighbours_Å": {"Al65": "Al64 2.61, Al52 2.63, Al63 2.79", "Cl66": "Al59 2.20"}, "loewdin_charges_e": {"Al65": 0.17, "Cl66": -0.31, "mean of all atoms": 0.05}, "work_function_eV": 4.57, "dipole_e_Å": -0.29, "other_bonds_since_the_reactants": "Al63–Al65 formed, and Al49–Al65 parted"}, {"state": "intermediate 1", "is": "a minimum", "energy_eV": 0.04, "lengths_Å": {"Al65–Cl66": 3.3}, "other_bonds_since_the_reactants": "Al63–Al65 formed, and Al49–Al65 parted"}, {"state": "the path's end", "is": "a minimum", "energy_eV": -0.06, "lengths_Å": {"Al65–Cl66": 2.3}, "bonded_neighbours_Å": {"Al65": "Cl66 2.30, Al63 2.60, Al64 2.60, Al59 2.96", "Cl66": "Al65 2.30, Al59 2.55"}, "loewdin_charges_e": {"Al65": 0.29, "Cl66": -0.22, "mean of all atoms": 0.05}, "work_function_eV": 4.28, "dipole_e_Å": -0.1, "other_bonds_since_the_reactants": "Al59–Al65 and Al63–Al65 formed, and Al49–Al65 and Al52–Al65 parted"}, {"state": "the surface after the step", "is": "a minimum", "loewdin_charges_e": {"mean of all atoms": 0.05}, "work_function_eV": 4.14, "dipole_e_Å": 0.0}, {"state": "the leaving gas", "is": "a molecule of AlCl", "lengths_Å": {"Al65–Cl66": 2.14}, "bonded_neighbours_Å": {"Al65": "Cl66 2.14", "Cl66": "Al65 2.14"}, "bader_charges_e": {"Al65": 0.85, "Cl66": -0.85}, "loewdin_charges_e": {"Al65": 0.39, "Cl66": -0.31, "mean of all atoms": 0.04}, "homo_lumo_gap_eV": {"r²SCAN+rVV10": 3.99}}]}, "structures": {"about": "Positions in Å of the reacting groups and the atoms that hold them, with the vacuum along +z. The minima and saddles are r²SCAN+rVV10's. The slab is periodic in its plane, so two bonded atoms may be printed a cell apart.", "the path's start": "Al49 0.00 6.61 12.86; Al52 1.48 4.03 12.88; Al59 -2.83 1.62 13.26; Al63 0.01 1.59 12.88; Al64 -1.49 4.03 12.83; Al65 -0.04 4.90 14.88; Cl66 -2.92 1.61 15.45", "the saddle": "Al49 -0.01 6.44 12.96; Al52 1.53 4.08 12.83; Al59 -2.84 1.61 13.29; Al63 0.01 1.64 12.94; Al64 -1.55 4.09 12.80; Al65 -0.04 3.64 14.89; Cl66 -3.00 1.57 15.48", "the path's end": "Al49 0.01 6.55 12.89; Al52 1.38 4.05 12.94; Al59 -2.79 1.64 13.09; Al63 0.07 1.51 12.86; Al64 -1.47 4.19 12.86; Al65 -0.81 2.79 14.95; Cl66 -2.71 1.69 15.64"}, "notes_on_the_results": {"doubts": ["At the saddle none of the step's own bonds is clearly forming or breaking: each is either well beyond a bond's length or little changed by the unstable mode, in which Al65 moves most. So it's either a very loose saddle or that of another motion on the way, such as a group's turning. Values that rest on it are this path's, and a better path may lie lower."]}, "run_times": ["search for an adatom's site with the learned potential PET-MAD and D3(BJ), 2 runs (66 atoms): 360 to 556 s each on 16 vCPUs (AMD EPYC, Intel Xeon).", "r²SCAN+rVV10 relaxation, with the learned potential PET-MAD choosing the steps, 8 runs (64 to 66 atoms): 47 to 103 s each on 16 vCPUs (AMD EPYC, Intel Xeon).", "r²SCAN+rVV10 single point, with a search for lower electronic states, 12 runs (64 to 66 atoms): 78 to 206 s each on 16 vCPUs (AMD EPYC, Intel Xeon).", "r²SCAN+rVV10 relaxations of a molecule in the DFT code, from several shapes and spins (2 atoms): 16 s on 8 vCPUs (AMD EPYC).", "search for the step's paths with the learned potential PET-MAD and D3(BJ) (66 atoms): 606 s on 16 vCPUs (AMD EPYC).", "starts for a second search with the learned potential PET-MAD and D3(BJ) (66 atoms): 325 s on 8 vCPUs (AMD EPYC).", "searches for saddles and their ends with a learned potential, and not DFT (66 atoms): 19 s on one shared H100.", "single points on a second search's paths with the learned potential PET-MAD and D3(BJ) (66 atoms): 23 s on 4 vCPUs (AMD EPYC).", "r²SCAN+rVV10 search for saddles and their ends in the DFT code, with the learned potential PET-MAD choosing the steps (66 atoms): 702 s on 16 vCPUs (AMD EPYC).", "r²SCAN+rVV10 relaxation of a molecule in the DFT code, with the learned potential PET-MAD choosing the steps, 2 runs (2 atoms): 18 to 20 s each on 8 vCPUs (Intel Xeon).", "r²SCAN+rVV10 single point of a molecule in the DFT code, with a search for lower electronic states, 2 runs (2 atoms): 28 s each on 8 vCPUs (Intel Xeon).", "rev-vdW-DF2 single point of a molecule in the DFT code, with a search for lower electronic states (2 atoms): 22 s on 8 vCPUs (Intel Xeon).", "RPBE single point of a molecule in the DFT code, with a search for lower electronic states (2 atoms): 13 s on 8 vCPUs (Intel Xeon).", "rev-vdW-DF2 single point, with a search for lower electronic states, 2 runs (66 atoms): 60 to 84 s each on 16 vCPUs (AMD EPYC).", "RPBE single point, with a search for lower electronic states, 2 runs (66 atoms): 68 to 69 s each on 16 vCPUs (AMD EPYC).", "rev-vdW-DF2 single points on 3 structures in the DFT code, with a search for lower electronic states (66 atoms): 266 s on 16 vCPUs (AMD EPYC).", "RPBE single points on 3 structures in the DFT code, with a search for lower electronic states (66 atoms): 234 s on 16 vCPUs (AMD EPYC).", "r²SCAN+rVV10 force constants by finite differences in the DFT code, 4 runs (64 to 66 atoms): 145 to 647 s each on 16 vCPUs (AMD EPYC, Intel Xeon).", "r²SCAN+rVV10 force constants by finite differences in the DFT code (2 atoms): 42 s on 8 vCPUs (Intel Xeon)."]}